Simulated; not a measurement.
{"formula": "SrAg2GeO4", "space_group": "I222", "property": "refractive index and optical absorption", "method": {"name": "r²SCAN by independent particles, moved to HSE06's gap, without excitons, local fields, phonons or spin–orbit coupling", "program": "dft", "known_error": "In our tests on 54 crystals with direct gaps over 1.2 eV, it missed the refractive index measured below the gap by 3% on average, while Abbe numbers were about a quarter too high, and absorption near the edge was often only half the measured."}, "notes": ["The onsets share the error of HSE06's gap. In our tests on 80 compounds of Cu or Ag, HSE06 missed the measured gap by 0.35 eV on average, and was usually too narrow.", "Coordinates of k are in the reciprocal axes of the conventional cell.", "The remaining notes are on the crystal's structure and ground state.", "r²SCAN puts Cu's and Ag's filled d levels too high, so such a compound's gap is typically 0.8 to 1.5 eV too narrow, and can close."], "values": {"refractive_index_at_long_wavelengths": 2.04, "electronic_permittivity": 4.15, "refractive_index_at_589_nm": 2.13, "refractive_index_at_589_nm_by_polarisation": {"along a": 2.11, "along b": 2.18, "along c": 2.11}, "birefringence_at_long_wavelengths": 0.034, "birefringence_at_589_nm": 0.076, "abbe_number": null, "onset_of_direct_absorption_at_1_per_μm_eV": 2.43, "onset_above_band_gap_eV": 1.33, "onset_of_direct_absorption_at_10_per_μm_eV": 3.86, "direct_absorption_at_589_nm_per_μm": 0, "efficiency_of_an_ideal_solar_cell_0.5_μm_thick_by_direct_absorption_percent": 4.9}, "structure": {"cell": {"a": 5.976, "b": 6.028, "c": 6.516}, "sites": [["Ag", "4i", 0, 0, 0.2768], ["Sr", "2b", 0.5, 0, 0], ["Ge", "2d", 0, 0.5, 0], ["O", "8k", 0.1687, 0.3333, 0.1612]], "relaxed_in": "r²SCAN", "starting_structure": "a calculated one from the Alexandria database"}, "ground_state": {"method": "r²SCAN", "program": "dft", "energy_above_hull_meV_per_atom": 81, "magnetic_order": "none"}, "notes_on_the_results": {"notes": ["Every transition is moved up by 1.00 eV, which makes the least direct gap 2.31 eV, as in HSE06. The band gap in HSE06 is 1.10 eV, and without phonons nothing is absorbed between the two.", "The transition across r²SCAN's least direct gap, at a point near k = (0, 0, 0.13), is weak: its Kane energy 2|p|²/m is 0.01 eV, as a mean over polarisations (0.00 along a, 0.00 along b and 0.04 along c). The first transition at that point whose mean Kane energy is 1 eV or more lies 1.09 eV higher.", "Some polarisation reaches 1 per μm at 2.36 eV, and at 2.85 eV all of them do, a spread of 0.49 eV. By axis, it is first reached at 2.85 eV along a, 2.36 eV along b and 2.58 eV along c.", "Up to 9 eV, the mean ε₂, smoothed by 0.1 eV, has peaks of 3.1 at 5.2 eV and 4.2 at 6.6 eV.", "The mean index rises by 0.1037 from 656 to 486 nm, for an Abbe number of 10.9, which doesn't count, since the crystal absorbs at or near those wavelengths.", "Sunlight (AM1.5G) offers 44.2 mA/cm² above the band gap of 1.10 eV, of which a film 500 nm thick on a mirror, with no reflection at its front, absorbs 7.0 by direct transitions. With only the radiative loss of a perfect absorber with that gap, a film's efficiency would be 4.9%. With so indirect a gap a real film also absorbs with a phonon's help, as silicon does, and could be far more efficient."]}, "run_times": {"this_property": ["HSE06 single point with band energies (8 atoms, 5×5×5 k-mesh, bands at 2 k-points): 22 s on 16 vCPUs (AMD EPYC).", "r²SCAN single point with independent-particle optics (8 atoms, 288 k-points, 144-point k-mesh for the optics, 74 bands, k·p interpolation between the k-points): 47 s on 4 vCPUs (AMD EPYC).", "r²SCAN single point with independent-particle optics (8 atoms, 288 k-points, 1 k-point for the optics, 17 empty bands): 25 s on 4 vCPUs (AMD EPYC).", "Together these used 11 vCPU-minutes."]}}